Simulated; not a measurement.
{"formula": "Rb2Sn(OH)6", "space_group": "R-3", "property": "relaxed structure and formation energy", "method": {"name": "r²SCAN", "program": "dft", "known_error": "On oxides and halides in our tests, it missed measured formation enthalpies by 0.07 eV per atom and volumes by 1% on average. Its competing phases and elements may have used any of our builds. Put on one zero, their energies agreed within 0.13 meV per atom in nine of ten, but about one magnetic run in fifty ended in another state."}, "notes": ["A learned potential took the relaxation's first steps, and DFT finished it. No distortion of lower symmetry was looked for, except any that an order of spins or orbitals brings, so the crystal may be unstable against one.", "The values with spin–orbit coupling rest on a further run, with no atom moved. All the others leave it out.", "The hull is built from a list of measured and predicted phases of these elements, in the same method. Most of those were relaxed by a learned potential and then loosely by DFT, which in a few left the potential's cell as it was.", "The formation energy leaves out zero-point energy, which matters with so much hydrogen.", "The formation energy is relative to bcc Rb, grey Sn, O₂ molecules and H₂ molecules.", "Our list of phases has no other structure of this formula, so none was compared.", "The gap in r²SCAN is typically 20 to 30% too narrow, by our tests."], "values": {"formation_energy_eV_per_atom": -1.437, "energy_above_hull_meV_per_atom": 0, "cohesive_energy_eV_per_atom": 3.82, "band_gap_eV": 4.5, "gap_is_direct": true, "least_direct_gap_eV": 4.5, "density_g_per_cm3": 3.81, "volume_Å3_per_atom": 11.38, "magnetic_order": "none", "formation_energy_with_spin_orbit_eV_per_atom": -1.436, "band_gap_with_spin_orbit_eV": 4.5, "least_direct_gap_with_spin_orbit_eV": 4.5, "dimensions_of_bonding": 3, "is_polar": false, "nearest_neighbours_Å": {"O–H": 0.97, "Sn–O": 2.08, "Rb–O": 2.87}, "neighbours": {"Rb": "9 O (3 at 2.87, 3 at 3.06 and 3 at 3.11 Å)", "Sn": "6 O at 2.08 Å [SnO₆ octahedron]", "O": "1 H at 0.97 Å, 1 Sn at 2.08 Å and 3 Rb (1 at 2.87, 1 at 3.06 and 1 at 3.11 Å)", "H": "1 O at 0.97 Å, facing 1 O at 2.01 Å (O–H···O 168°)"}, "shortest_distances_of_other_pairs_Å": {"Rb–Sn": 3.73}, "lowest_mixture_of_other_formulas": [{"formula": "RbOH·H2O", "space_group": "Cmc2_1", "share_of_atoms": 0.8, "formation_energy_eV_per_atom": -1.292, "structure_is_from": "the Materials Project"}, {"formula": "SnO2", "space_group": "P4_2/mnm", "share_of_atoms": 0.2, "formation_energy_eV_per_atom": -1.869, "structure_is_from": "the Materials Project"}], "energy_above_that_mixture_meV_per_atom": -30}, "structure": {"cell": {"a": 6.793, "c": 12.818}, "sites": [["Rb", "6c", 0, 0, 0.291], ["Sn", "3a", 0, 0, 0], ["O", "18f", 0.0506, 0.4715, 0.7597], ["H", "18f", 0.0148, 0.5698, 0.8011]], "relaxed_in": "r²SCAN", "before_relaxation": {"source": "a calculated one, made by putting other elements into a structure from the Materials Project or the Crystallography Open Database and relaxing it with the learned potential PET-OMat", "space_group": "R-3", "cell": {"a": 7.033, "c": 12.709}, "sites": [["Rb", "6c", 0, 0, 0.3002], ["Sn", "3a", 0, 0, 0], ["O", "18f", 0.0555, 0.4769, 0.7624], ["H", "18f", 0.023, 0.5767, 0.8031]]}}, "notes_on_the_results": {"notes": ["The relaxed crystal is itself among the listed phases, one from OQMD.", "No moments survive from a start with parallel spins.", "The band gap is direct, at Γ. The valence bands are as high at a point near k = (0.19, −0.05, 0.24), to within 0.01 eV. Here k is in the reciprocal axes of the conventional cell."]}, "run_times": {"relaxation_and_ground_state": ["The learned potential PET-MAD, first guess at the structure, which DFT may not use (15 atoms): 12 s on 4 vCPUs (AMD EPYC).", "r²SCAN single point, 2 runs (15 atoms): 7 s (50 k-points) and 12 s (4×4×4 k-mesh, spin-polarised) on 4 vCPUs (Intel Xeon).", "r²SCAN single point (15 atoms, 7×7×7 k-mesh): 7 s on 16 vCPUs (Intel Xeon).", "r²SCAN relaxation (15 atoms, 4×4×4 k-mesh, 6 steps): 15 s on 4 vCPUs (Intel Xeon).", "r²SCAN single point with band energies (15 atoms, 4×4×4 k-mesh, bands at 81 k-points): 7 s on 16 vCPUs (Intel Xeon).", "r²SCAN single point with band energies (15 atoms, 4×4×4 k-mesh, bands at 18 k-points): 12 s on 4 vCPUs (Intel Xeon).", "r²SCAN+SOC single point with band energies (15 atoms, 50 k-points, bands at 10 k-points): 5 s on 16 vCPUs (Intel Xeon).", "Together these used 8.9 vCPU-minutes."]}}